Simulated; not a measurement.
{"material": "amorphous Be₀.₇Hf₀.₃O₁.₃ on GaN", "family": "amorphous insulators on GaN and silicon carbide", "design": {"channel": "GaN", "host": "Be", "guest": "Hf", "share": 0.3, "nitrogen": 0}, "what": "one periodic stack of amorphous Be₀.₇Hf₀.₃O₁.₃ and GaN(0001), with two interfaces", "formula": "Be40Ga120Hf17H18N120O83", "method": "Quenched from the melt with the learned potential PET-MAD, and partly relaxed in r²SCAN with the channel's inner planes held. The barriers use this stack's line-up, HSE06 edges for the channel, and dielectric-dependent PBE0 edges for the vibrating glass. The channel is two mirrored halves, whose backs are capped with hydrogen and face each other across a gap.", "check_against_measurements": {"summary": "Barriers for holes were compared with 18 photoemission values from three groups, mostly of simple oxides on GaN. A change of insulator within one group's values was 0.63 eV off, against 1.03 eV for predicting no change, but among the metal oxides alone it was hardly better than predicting no change. Barriers for electrons failed the same check (1.6 eV off, no better than no change), and oxynitrides, the interface's own dipole and the other properties are unchecked.", "properties": {"barrier for holes": {"bar": "missed, with an error in a change of 0.63 eV, where 0.5 was allowed and predicting no change gives 1.03", "least_change_taken_as_resolved": "0.65 eV"}}, "failed": {"barrier for electrons": "an error in a change of 1.63 eV, against a bar of 0.50 and 1.60 for predicting no change"}}, "known_limit": "Against 12 measured cases on GaN and SiC, ten of this method's conduction edges were within about 0.8 eV, as often high as low. MgO's was about 3 eV too low, and that of an oxide of Al and Ti 1.5 eV too high. So a change in the barrier for electrons between insulators was no better than predicting none.", "caveats": ["By our own rule, a cell is partly crystallised if its cations' strongest Bragg peak is over half a perfect crystal's. Glassy ones have 0.15 to 0.4 of it, and some lie between.", "The hybrid's gaps of these glasses can miss those of real films by about 2 eV either way. Silica's is 9.9 eV against a measured 8.9 (Afanas'ev and Stesmans, 2000), and MgO's barriers on GaN are 2.3 eV for holes and 0.1 for electrons, against a measured 1.2 and 2.8 (Supardan and colleagues, 2019)."], "quench_ps": 13.8, "partly_crystallised": false, "strongest_bragg_peak_of_the_cations": 0.143, "barriers_ev": {"electrons": 2.744, "holes": 1.212}, "r2scan_gap_at_one_k_point_ev": 2.239, "largest_force_left_ev_angstrom": 0.094, "structure_from_learned_potential": {"lattice_angstrom": [[9.567, 5.524, 0.0], [-9.567, 5.524, 0.0], [0.0, 0.0, 44.653]], "sites_fractional": [["Ga", 0.9988, 0.5039, 0.6278], ["Ga", 0.1634, 0.837, 0.6274], ["Ga", 0.9986, 0.0009, 0.6265], ["Ga", 0.1662, 0.3372, 0.6286], ["Ga", 0.3311, 0.6718, 0.6274], ["Ga", 0.326, 0.1656, 0.6271], ["Ga", 0.4939, 0.5008, 0.6324], ["Ga", 0.6674, 0.8388, 0.6259], ["Ga", 0.5, 0.0025, 0.6292], ["Ga", 0.6616, 0.3349, 0.6291], ["Ga", 0.827, 0.6657, 0.6299], ["Ga", 0.8352, 0.1703, 0.6285], ["N", 0.1639, 0.6702, 0.6133], ["N", 0.3336, 0.0018, 0.6137], ["N", 0.164, 0.1697, 0.6133], ["N", 0.3343, 0.5052, 0.6148], ["N", 0.499, 0.8379, 0.6133], ["N", 0.4947, 0.3352, 0.6149], ["N", 0.6605, 0.6662, 0.615], ["N", 0.835, 0.0051, 0.6126], ["N", 0.6665, 0.1701, 0.6152], ["N", 0.829, 0.4994, 0.6148], ["N", 0.9931, 0.83, 0.6136], ["N", 0.9994, 0.3376, 0.6136], ["Ga", 0.1663, 0.667, 0.5699], ["Ga", 0.3338, 0.0001, 0.5701], ["Ga", 0.1664, 0.1674, 0.5698], ["Ga", 0.3345, 0.5007, 0.5708], ["Ga", 0.4997, 0.8342, 0.5699], ["Ga", 0.4995, 0.3343, 0.5708], ["Ga", 0.6654, 0.6656, 0.5709], ["Ga", 0.8339, 0.0011, 0.5695], ["Ga", 0.6668, 0.1672, 0.5708], ["Ga", 0.8328, 0.4999, 0.5707], ["Ga", 0.9986, 0.8321, 0.5701], ["Ga", 0.0001, 0.3339, 0.5703], ["N", 0.0, 0.5, 0.5558], ["N", 0.1667, 0.8333, 0.5558], ["N", 0.0, 0.0, 0.5558], ["N", 0.1667, 0.3333, 0.5558], ["N", 0.3333, 0.6667, 0.5558], ["N", 0.3333, 0.1667, 0.5558], ["N", 0.5, 0.5, 0.5558], ["N", 0.6667, 0.8333, 0.5558], ["N", 0.5, 0.0, 0.5558], ["N", 0.6667, 0.3333, 0.5558], ["N", 0.8333, 0.6667, 0.5558], ["N", 0.8333, 0.1667, 0.5558], ["Ga", 0.0, 0.5, 0.512], ["Ga", 0.1667, 0.8333, 0.512], ["Ga", 0.0, 0.0, 0.512], ["Ga", 0.1667, 0.3333, 0.512], ["Ga", 0.3333, 0.6667, 0.512], ["Ga", 0.3333, 0.1667, 0.512], ["Ga", 0.5, 0.5, 0.512], ["Ga", 0.6667, 0.8333, 0.512], ["Ga", 0.5, 0.0, 0.512], ["Ga", 0.6667, 0.3333, 0.512], ["Ga", 0.8333, 0.6667, 0.512], ["Ga", 0.8333, 0.1667, 0.512], ["N", 0.1667, 0.6667, 0.4977], ["N", 0.3333, 1.0, 0.4977], ["N", 0.1667, 0.1667, 0.4977], ["N", 0.3333, 0.5, 0.4977], ["N", 0.5, 0.8333, 0.4977], ["N", 0.5, 0.3333, 0.4977], ["N", 0.6667, 0.6667, 0.4977], ["N", 0.8333, 1.0, 0.4977], ["N", 0.6667, 0.1667, 0.4977], ["N", 0.8333, 0.5, 0.4977], ["N", 0.0, 0.8333, 0.4977], ["N", 1.0, 0.3333, 0.4977], ["Ga", 0.1667, 0.6667, 0.4539], ["Ga", 0.3333, 1.0, 0.4539], ["Ga", 0.1667, 0.1667, 0.4539], ["Ga", 0.3333, 0.5, 0.4539], ["Ga", 0.5, 0.8333, 0.4539], ["Ga", 0.5, 0.3333, 0.4539], ["Ga", 0.6667, 0.6667, 0.4539], ["Ga", 0.8333, 1.0, 0.4539], ["Ga", 0.6667, 0.1667, 0.4539], ["Ga", 0.8333, 0.5, 0.4539], ["Ga", 0.0, 0.8333, 0.4539], ["Ga", 1.0, 0.3333, 0.4539], ["N", 0.0, 0.5, 0.4395], ["N", 0.1667, 0.8333, 0.4395], ["N", 0.0, 0.0, 0.4395], ["N", 0.1667, 0.3333, 0.4395], ["N", 0.3333, 0.6667, 0.4395], ["N", 0.3333, 0.1667, 0.4395], ["N", 0.5, 0.5, 0.4395], ["N", 0.6667, 0.8333, 0.4395], ["N", 0.5, 0.0, 0.4395], ["N", 0.6667, 0.3333, 0.4395], ["N", 0.8333, 0.6667, 0.4395], ["N", 0.8333, 0.1667, 0.4395], ["Ga", 0.0, 0.5, 0.3957], ["Ga", 0.1667, 0.8333, 0.3957], ["Ga", 0.0, 0.0, 0.3957], ["Ga", 0.1667, 0.3333, 0.3957], ["Ga", 0.3333, 0.6667, 0.3957], ["Ga", 0.3333, 0.1667, 0.3957], ["Ga", 0.5, 0.5, 0.3957], ["Ga", 0.6667, 0.8333, 0.3957], ["Ga", 0.5, 0.0, 0.3957], ["Ga", 0.6667, 0.3333, 0.3957], ["Ga", 0.8333, 0.6667, 0.3957], ["Ga", 0.8333, 0.1667, 0.3957], ["N", 0.1667, 0.6667, 0.3814], ["N", 0.3333, 1.0, 0.3814], ["N", 0.1667, 0.1667, 0.3814], ["N", 0.3333, 0.5, 0.3814], ["N", 0.5, 0.8333, 0.3814], ["N", 0.5, 0.3333, 0.3814], ["N", 0.6667, 0.6667, 0.3814], ["N", 0.8333, 1.0, 0.3814], ["N", 0.6667, 0.1667, 0.3814], ["N", 0.8333, 0.5, 0.3814], ["N", 0.0, 0.8333, 0.3814], ["N", 1.0, 0.3333, 0.3814], ["H", 0.3333, 1.0, 0.3585], ["H", 0.1667, 0.1667, 0.3585], ["H", 0.3333, 0.5, 0.3585], ["H", 0.5, 0.8333, 0.3585], ["H", 0.6667, 0.6667, 0.3585], ["H", 0.6667, 0.1667, 0.3585], ["H", 0.8333, 0.5, 0.3585], ["H", 0.0, 0.8333, 0.3585], ["H", 1.0, 0.3333, 0.3585], ["Ga", 0.0053, 0.4974, 0.0008], ["Ga", 0.1779, 0.8348, 0.9954], ["Ga", 0.0052, 0.9984, 0.9967], ["Ga", 0.1731, 0.3351, 0.0048], ["Ga", 0.3453, 0.6786, 0.001], ["Ga", 0.331, 0.1587, 0.9975], ["Ga", 0.5011, 0.4997, 0.9991], ["Ga", 0.6718, 0.8305, 0.0026], ["Ga", 0.5056, 0.0027, 0.9976], ["Ga", 0.6697, 0.334, 0.0074], ["Ga", 0.8341, 0.6606, 0.9989], ["Ga", 0.8379, 0.1666, 0.0018], ["N", 0.1708, 0.6675, 0.0133], ["N", 0.3393, 0.9994, 0.0135], ["N", 0.1692, 0.1627, 0.0143], ["N", 0.341, 0.5076, 0.015], ["N", 0.5126, 0.8444, 0.0162], ["N", 0.4982, 0.3294, 0.0127], ["N", 0.6692, 0.6602, 0.0151], ["N", 0.8414, 0.9999, 0.0135], ["N", 0.6708, 0.1671, 0.0153], ["N", 0.8384, 0.4991, 0.0155], ["N", 0.0051, 0.8304, 0.0111], ["N", 0.0035, 0.3317, 0.0161], ["Ga", 0.1676, 0.6679, 0.0574], ["Ga", 0.3341, 0.9993, 0.0571], ["Ga", 0.1665, 0.1643, 0.058], ["Ga", 0.3353, 0.5025, 0.0586], ["Ga", 0.5017, 0.8355, 0.0588], ["Ga", 0.4973, 0.3324, 0.0582], ["Ga", 0.667, 0.6653, 0.0584], ["Ga", 0.8353, 0.9998, 0.0579], ["Ga", 0.6663, 0.1643, 0.0591], ["Ga", 0.8355, 0.5018, 0.0592], ["Ga", 0.0017, 0.8333, 0.0564], ["Ga", 0.0, 0.3334, 0.0591], ["N", 0.0, 0.5, 0.0725], ["N", 0.1667, 0.8333, 0.0725], ["N", 0.0, 0.0, 0.0725], ["N", 0.1667, 0.3333, 0.0725], ["N", 0.3333, 0.6667, 0.0725], ["N", 0.3333, 0.1667, 0.0725], ["N", 0.5, 0.5, 0.0725], ["N", 0.6667, 0.8333, 0.0725], ["N", 0.5, 0.0, 0.0725], ["N", 0.6667, 0.3333, 0.0725], ["N", 0.8333, 0.6667, 0.0725], ["N", 0.8333, 0.1667, 0.0725], ["Ga", 0.0, 0.5, 0.1163], ["Ga", 0.1667, 0.8333, 0.1163], ["Ga", 0.0, 0.0, 0.1163], ["Ga", 0.1667, 0.3333, 0.1163], ["Ga", 0.3333, 0.6667, 0.1163], ["Ga", 0.3333, 0.1667, 0.1163], ["Ga", 0.5, 0.5, 0.1163], ["Ga", 0.6667, 0.8333, 0.1163], ["Ga", 0.5, 0.0, 0.1163], ["Ga", 0.6667, 0.3333, 0.1163], ["Ga", 0.8333, 0.6667, 0.1163], ["Ga", 0.8333, 0.1667, 0.1163], ["N", 0.1667, 0.6667, 0.1307], ["N", 0.3333, 1.0, 0.1307], ["N", 0.1667, 0.1667, 0.1307], ["N", 0.3333, 0.5, 0.1307], ["N", 0.5, 0.8333, 0.1307], ["N", 0.5, 0.3333, 0.1307], ["N", 0.6667, 0.6667, 0.1307], ["N", 0.8333, 1.0, 0.1307], ["N", 0.6667, 0.1667, 0.1307], ["N", 0.8333, 0.5, 0.1307], ["N", 0.0, 0.8333, 0.1307], ["N", 1.0, 0.3333, 0.1307], ["Ga", 0.1667, 0.6667, 0.1745], ["Ga", 0.3333, 1.0, 0.1745], ["Ga", 0.1667, 0.1667, 0.1745], ["Ga", 0.3333, 0.5, 0.1745], ["Ga", 0.5, 0.8333, 0.1745], ["Ga", 0.5, 0.3333, 0.1745], ["Ga", 0.6667, 0.6667, 0.1745], ["Ga", 0.8333, 1.0, 0.1745], ["Ga", 0.6667, 0.1667, 0.1745], ["Ga", 0.8333, 0.5, 0.1745], ["Ga", 0.0, 0.8333, 0.1745], ["Ga", 1.0, 0.3333, 0.1745], ["N", 0.0, 0.5, 0.1888], ["N", 0.1667, 0.8333, 0.1888], ["N", 0.0, 0.0, 0.1888], ["N", 0.1667, 0.3333, 0.1888], ["N", 0.3333, 0.6667, 0.1888], ["N", 0.3333, 0.1667, 0.1888], ["N", 0.5, 0.5, 0.1888], ["N", 0.6667, 0.8333, 0.1888], ["N", 0.5, 0.0, 0.1888], ["N", 0.6667, 0.3333, 0.1888], ["N", 0.8333, 0.6667, 0.1888], ["N", 0.8333, 0.1667, 0.1888], ["Ga", 0.0, 0.5, 0.2327], ["Ga", 0.1667, 0.8333, 0.2327], ["Ga", 0.0, 0.0, 0.2327], ["Ga", 0.1667, 0.3333, 0.2327], ["Ga", 0.3333, 0.6667, 0.2327], ["Ga", 0.3333, 0.1667, 0.2327], ["Ga", 0.5, 0.5, 0.2327], ["Ga", 0.6667, 0.8333, 0.2327], ["Ga", 0.5, 0.0, 0.2327], ["Ga", 0.6667, 0.3333, 0.2327], ["Ga", 0.8333, 0.6667, 0.2327], ["Ga", 0.8333, 0.1667, 0.2327], ["N", 0.1667, 0.6667, 0.247], ["N", 0.3333, 1.0, 0.247], ["N", 0.1667, 0.1667, 0.247], ["N", 0.3333, 0.5, 0.247], ["N", 0.5, 0.8333, 0.247], ["N", 0.5, 0.3333, 0.247], ["N", 0.6667, 0.6667, 0.247], ["N", 0.8333, 1.0, 0.247], ["N", 0.6667, 0.1667, 0.247], ["N", 0.8333, 0.5, 0.247], ["N", 0.0, 0.8333, 0.247], ["N", 1.0, 0.3333, 0.247], ["H", 0.3333, 1.0, 0.2698], ["H", 0.1667, 0.1667, 0.2698], ["H", 0.3333, 0.5, 0.2698], ["H", 0.5, 0.8333, 0.2698], ["H", 0.6667, 0.6667, 0.2698], ["H", 0.6667, 0.1667, 0.2698], ["H", 0.8333, 0.5, 0.2698], ["H", 0.0, 0.8333, 0.2698], ["H", 1.0, 0.3333, 0.2698], ["O", 0.0148, 0.4008, 0.8997], ["Be", 0.9952, 0.8354, 0.7296], ["O", 0.1287, 0.1619, 0.7594], ["Be", 0.3897, 0.0366, 0.7801], ["O", 0.4448, 0.2382, 0.7287], ["Be", 0.9048, 0.6673, 0.8944], ["O", 0.5359, 0.6846, 0.7097], ["Be", 0.0009, 0.6359, 0.8202], ["O", 0.8125, 0.3221, 0.8615], ["Hf", 0.3904, 0.0384, 0.9251], ["O", 0.8383, 0.8158, 0.717], ["Be", 0.7776, 0.7364, 0.7833], ["Be", 0.7268, 0.44, 0.8289], ["O", 0.1794, 0.546, 0.7161], ["Be", 0.2634, 0.1727, 0.8156], ["Be", 0.3194, 0.3978, 0.9455], ["Be", 0.6305, 0.5474, 0.8691], ["O", 0.2047, 0.0267, 0.9046], ["O", 0.2279, 0.8527, 0.9556], ["Be", 0.5221, 0.7665, 0.9475], ["O", 0.2448, 0.4406, 0.8542], ["O", 0.1808, 0.3428, 0.964], ["Hf", 0.5139, 0.8435, 0.6949], ["O", 0.7813, 0.6218, 0.6694], ["Be", 0.5062, 0.0295, 0.8614], ["Be", 0.1385, 0.7986, 0.7796], ["O", 0.0511, 0.8821, 0.7661], ["Be", 0.3292, 0.4626, 0.8231], ["Be", 0.657, 0.5759, 0.7549], ["O", 0.1757, 0.6305, 0.8743], ["O", 0.8596, 0.8292, 0.8103], ["O", 0.6483, 0.7172, 0.7643], ["Be", 0.3477, 0.8039, 0.753], ["O", 0.6221, 0.3304, 0.6712], ["O", 0.5551, 0.1101, 0.8918], ["Hf", 0.0028, 0.2494, 0.7591], ["O", 0.4715, 0.2644, 0.9097], ["O", 0.8661, 0.1809, 0.6694], ["O", 0.71, 0.7007, 0.8577], ["O", 0.0947, 0.8029, 0.8161], ["Be", 0.0235, 0.8863, 0.8011], ["O", 0.6129, 0.403, 0.8545], ["Be", 0.4874, 0.7428, 0.8307], ["O", 0.8066, 0.6241, 0.7703], ["O", 0.9726, 0.7906, 0.87], ["O", 0.6798, 0.8875, 0.6657], ["O", 0.7003, 0.3305, 0.7514], ["Hf", 0.3427, 0.31, 0.7637], ["Be", 0.9127, 0.1118, 0.8802], ["Be", 0.3203, 0.7934, 0.8742], ["O", 0.2962, 0.3263, 0.807], ["Hf", 0.0305, 0.36, 0.6928], ["Hf", 0.6722, 0.3264, 0.8913], ["O", 0.9862, 0.2066, 0.8519], ["Be", 0.7049, 0.1989, 0.9493], ["O", 0.7962, 0.6017, 0.9593], ["Hf", 0.1683, 0.9471, 0.8578], ["O", 0.3505, 0.8502, 0.9096], ["Be", 0.112, 0.5385, 0.7869], ["O", 0.4957, 0.4798, 0.6743], ["O", 0.8522, 0.5887, 0.8308], ["O", 0.3276, 0.1324, 0.7869], ["Hf", 0.4654, 0.1636, 0.6903], ["O", 0.2978, 0.1258, 0.6688], ["O", 0.0145, 0.9975, 0.9542], ["O", 0.1559, 0.4383, 0.7725], ["O", 0.723, 0.3229, 0.809], ["Be", 0.1587, 0.0401, 0.939], ["O", 0.6161, 0.0743, 0.8366], ["O", 0.4798, 0.5041, 0.8811], ["O", 0.509, 0.0195, 0.6722], ["O", 0.298, 0.1248, 0.9569], ["O", 0.9754, 0.6839, 0.716], ["Be", 0.653, 0.2428, 0.7802], ["O", 0.4353, 0.752, 0.8625], ["O", 0.945, 0.1243, 0.9137], ["O", 0.1254, 0.9757, 0.7168], ["Be", 0.8244, 0.6735, 0.702], ["O", 0.3774, 0.6864, 0.7604], ["Hf", 0.1718, 0.7014, 0.694], ["O", 0.5628, 0.8541, 0.8051], ["Hf", 0.8558, 0.0047, 0.6929], ["O", 0.8316, 0.1832, 0.9603], ["Be", 0.0951, 0.5796, 0.9061], ["O", 0.4385, 0.6064, 0.8126], ["Be", 0.8447, 0.7199, 0.8419], ["Be", 0.7226, 0.2308, 0.8345], ["Be", 0.2755, 0.5393, 0.7438], ["Be", 0.7709, 0.8263, 0.8791], ["O", 0.337, 0.7158, 0.6677], ["Be", 0.6742, 0.7847, 0.7307], ["Be", 0.5893, 0.3654, 0.7409], ["O", 0.8178, 0.9692, 0.8647], ["Hf", 0.0201, 0.3194, 0.9378], ["Be", 0.4434, 0.5246, 0.7038], ["O", 0.3418, 0.4438, 0.7312], ["O", 0.9794, 0.4661, 0.9606], ["Hf", 0.8812, 0.519, 0.7466], ["O", 0.3477, 0.8388, 0.7185], ["O", 0.0539, 0.525, 0.8192], ["O", 0.3996, 0.7619, 0.9637], ["O", 0.0042, 0.9909, 0.6677], ["Be", 0.8799, 0.5099, 0.9415], ["O", 0.9361, 0.3675, 0.7357], ["O", 0.258, 0.3646, 0.913], ["Be", 0.1302, 0.0289, 0.749], ["O", 0.8743, 0.1362, 0.7916], ["Hf", 0.0463, 0.4153, 0.8555], ["O", 0.7473, 0.3411, 0.9334], ["O", 0.9727, 0.607, 0.9144], ["O", 0.7323, 0.5566, 0.8997], ["O", 0.1537, 0.8487, 0.6687], ["O", 0.5454, 0.4347, 0.7672], ["Be", 0.4996, 0.7112, 0.7834], ["Be", 0.9078, 0.9781, 0.9282], ["O", 0.0878, 0.0325, 0.8212], ["O", 0.5477, 0.0841, 0.7811], ["Hf", 0.3538, 0.3005, 0.8835], ["Hf", 0.6635, 0.6409, 0.9325], ["O", 0.2977, 0.159, 0.8504], ["O", 0.6901, 0.5217, 0.7194], ["O", 0.6604, 0.7942, 0.9626], ["O", 0.9826, 0.1749, 0.7171], ["Hf", 0.3442, 0.5857, 0.8912], ["O", 0.5132, 0.6915, 0.9185], ["O", 0.4752, 0.4841, 0.9574], ["O", 0.5478, 0.0857, 0.9581], ["O", 0.809, 0.831, 0.9133], ["Hf", 0.9028, 0.0327, 0.8238], ["Be", 0.1395, 0.9848, 0.6818], ["Be", 0.6423, 0.487, 0.6825], ["O", 0.6879, 0.9374, 0.7225], ["Be", 0.5749, 0.9976, 0.8053], ["O", 0.2969, 0.8798, 0.7737], ["O", 0.2192, 0.5925, 0.9271], ["O", 0.0623, 0.6314, 0.7706], ["Be", 0.2843, 0.7528, 0.9395], ["O", 0.1728, 0.3554, 0.6688], ["O", 0.0206, 0.5183, 0.6696], ["O", 0.3378, 0.9289, 0.8571]]}, "structure_after_r2scan": {"lattice_angstrom": [[9.567, 5.524, 0.0], [-9.567, 5.524, 0.0], [0.0, 0.0, 44.653]], "sites_fractional": [["Ga", 0.9968, 0.502, 0.6276], ["Ga", 0.1615, 0.8355, 0.6274], ["Ga", 0.9962, 0.9991, 0.6266], ["Ga", 0.1645, 0.3359, 0.6287], ["Ga", 0.3292, 0.6704, 0.6274], ["Ga", 0.324, 0.1641, 0.6272], ["Ga", 0.492, 0.4989, 0.6322], ["Ga", 0.6648, 0.8375, 0.626], ["Ga", 0.4979, 0.0009, 0.6292], ["Ga", 0.6596, 0.3332, 0.6291], ["Ga", 0.8247, 0.6638, 0.6299], ["Ga", 0.8333, 0.1688, 0.6282], ["N", 0.1621, 0.6689, 0.6134], ["N", 0.3318, 0.0004, 0.6137], ["N", 0.1622, 0.1682, 0.6134], ["N", 0.3324, 0.5039, 0.6149], ["N", 0.4968, 0.8367, 0.6133], ["N", 0.493, 0.3336, 0.6148], ["N", 0.6588, 0.6652, 0.615], ["N", 0.8329, 0.0033, 0.6127], ["N", 0.6644, 0.1686, 0.6152], ["N", 0.8271, 0.498, 0.6147], ["N", 0.9914, 0.8288, 0.6137], ["N", 0.998, 0.3363, 0.6135], ["Ga", 0.1661, 0.6669, 0.57], ["Ga", 0.3336, 0.9999, 0.5702], ["Ga", 0.1662, 0.1673, 0.57], ["Ga", 0.3342, 0.5006, 0.5709], ["Ga", 0.4994, 0.8341, 0.57], ["Ga", 0.4991, 0.3341, 0.5709], ["Ga", 0.6652, 0.6657, 0.571], ["Ga", 0.8337, 0.0009, 0.5696], ["Ga", 0.6665, 0.1671, 0.5708], ["Ga", 0.8325, 0.4998, 0.5707], ["Ga", 0.9983, 0.832, 0.5702], ["Ga", 0.0, 0.3337, 0.5703], ["N", 0.0, 0.5, 0.5558], ["N", 0.1667, 0.8333, 0.5558], ["N", 0.0, 0.0, 0.5558], ["N", 0.1667, 0.3333, 0.5558], ["N", 0.3333, 0.6667, 0.5558], ["N", 0.3333, 0.1667, 0.5558], ["N", 0.5, 0.5, 0.5558], ["N", 0.6667, 0.8333, 0.5558], ["N", 0.5, 0.0, 0.5558], ["N", 0.6667, 0.3333, 0.5558], ["N", 0.8333, 0.6667, 0.5558], ["N", 0.8333, 0.1667, 0.5558], ["Ga", 0.0, 0.5, 0.512], ["Ga", 0.1667, 0.8333, 0.512], ["Ga", 0.0, 0.0, 0.512], ["Ga", 0.1667, 0.3333, 0.512], ["Ga", 0.3333, 0.6667, 0.512], ["Ga", 0.3333, 0.1667, 0.512], ["Ga", 0.5, 0.5, 0.512], ["Ga", 0.6667, 0.8333, 0.512], ["Ga", 0.5, 0.0, 0.512], ["Ga", 0.6667, 0.3333, 0.512], ["Ga", 0.8333, 0.6667, 0.512], ["Ga", 0.8333, 0.1667, 0.512], ["N", 0.1667, 0.6667, 0.4977], ["N", 0.3333, 1.0, 0.4977], ["N", 0.1667, 0.1667, 0.4977], ["N", 0.3333, 0.5, 0.4977], ["N", 0.5, 0.8333, 0.4977], ["N", 0.5, 0.3333, 0.4977], ["N", 0.6667, 0.6667, 0.4977], ["N", 0.8333, 1.0, 0.4977], ["N", 0.6667, 0.1667, 0.4977], ["N", 0.8333, 0.5, 0.4977], ["N", 0.0, 0.8333, 0.4977], ["N", 1.0, 0.3333, 0.4977], ["Ga", 0.1667, 0.6667, 0.4539], ["Ga", 0.3333, 1.0, 0.4539], ["Ga", 0.1667, 0.1667, 0.4539], ["Ga", 0.3333, 0.5, 0.4539], ["Ga", 0.5, 0.8333, 0.4539], ["Ga", 0.5, 0.3333, 0.4539], ["Ga", 0.6667, 0.6667, 0.4539], ["Ga", 0.8333, 1.0, 0.4539], ["Ga", 0.6667, 0.1667, 0.4539], ["Ga", 0.8333, 0.5, 0.4539], ["Ga", 0.0, 0.8333, 0.4539], ["Ga", 1.0, 0.3333, 0.4539], ["N", 0.0, 0.5, 0.4395], ["N", 0.1667, 0.8333, 0.4395], ["N", 0.0, 0.0, 0.4395], ["N", 0.1667, 0.3333, 0.4395], ["N", 0.3333, 0.6667, 0.4395], ["N", 0.3333, 0.1667, 0.4395], ["N", 0.5, 0.5, 0.4395], ["N", 0.6667, 0.8333, 0.4395], ["N", 0.5, 0.0, 0.4395], ["N", 0.6667, 0.3333, 0.4395], ["N", 0.8333, 0.6667, 0.4395], ["N", 0.8333, 0.1667, 0.4395], ["Ga", 0.0, 0.5, 0.3957], ["Ga", 0.1667, 0.8333, 0.3957], ["Ga", 0.0, 0.0, 0.3957], ["Ga", 0.1667, 0.3333, 0.3957], ["Ga", 0.3333, 0.6667, 0.3957], ["Ga", 0.3333, 0.1667, 0.3957], ["Ga", 0.5, 0.5, 0.3957], ["Ga", 0.6667, 0.8333, 0.3957], ["Ga", 0.5, 0.0, 0.3957], ["Ga", 0.6667, 0.3333, 0.3957], ["Ga", 0.8333, 0.6667, 0.3957], ["Ga", 0.8333, 0.1667, 0.3957], ["N", 0.1667, 0.6667, 0.3814], ["N", 0.3333, 1.0, 0.3814], ["N", 0.1667, 0.1667, 0.3814], ["N", 0.3333, 0.5, 0.3814], ["N", 0.5, 0.8333, 0.3814], ["N", 0.5, 0.3333, 0.3814], ["N", 0.6667, 0.6667, 0.3814], ["N", 0.8333, 1.0, 0.3814], ["N", 0.6667, 0.1667, 0.3814], ["N", 0.8333, 0.5, 0.3814], ["N", 0.0, 0.8333, 0.3814], ["N", 1.0, 0.3333, 0.3814], ["H", 0.3333, 1.0, 0.3585], ["H", 0.1667, 0.1667, 0.3585], ["H", 0.3333, 0.5, 0.3585], ["H", 0.5, 0.8333, 0.3585], ["H", 0.6667, 0.6667, 0.3585], ["H", 0.6667, 0.1667, 0.3585], ["H", 0.8333, 0.5, 0.3585], ["H", 0.0, 0.8333, 0.3585], ["H", 1.0, 0.3333, 0.3585], ["Ga", 0.0039, 0.4962, 0.0005], ["Ga", 0.1769, 0.8332, 0.9954], ["Ga", 0.0039, 0.9976, 0.9967], ["Ga", 0.1724, 0.3343, 0.0049], ["Ga", 0.3433, 0.6766, 0.0008], ["Ga", 0.3294, 0.1571, 0.9975], ["Ga", 0.4997, 0.4983, 0.9992], ["Ga", 0.6697, 0.8296, 0.002], ["Ga", 0.5054, 0.0038, 0.9977], ["Ga", 0.6695, 0.3345, 0.0065], ["Ga", 0.834, 0.6598, 0.999], ["Ga", 0.8381, 0.1668, 0.0011], ["N", 0.1697, 0.666, 0.0134], ["N", 0.3384, 0.9985, 0.0136], ["N", 0.1682, 0.1616, 0.0143], ["N", 0.3402, 0.5068, 0.0152], ["N", 0.5106, 0.8435, 0.0157], ["N", 0.4973, 0.3282, 0.0128], ["N", 0.6686, 0.6601, 0.0149], ["N", 0.8396, 0.9991, 0.0133], ["N", 0.6713, 0.1679, 0.0149], ["N", 0.838, 0.4985, 0.0156], ["N", 0.0046, 0.8302, 0.0112], ["N", 0.0029, 0.331, 0.016], ["Ga", 0.1673, 0.6677, 0.0573], ["Ga", 0.3339, 0.9992, 0.0571], ["Ga", 0.1663, 0.1642, 0.0579], ["Ga", 0.3351, 0.5024, 0.0586], ["Ga", 0.5015, 0.8355, 0.0585], ["Ga", 0.4974, 0.3322, 0.058], ["Ga", 0.6669, 0.6654, 0.0581], ["Ga", 0.835, 0.9998, 0.0576], ["Ga", 0.6665, 0.1647, 0.0588], ["Ga", 0.8353, 0.5015, 0.0591], ["Ga", 0.0016, 0.8333, 0.0563], ["Ga", 0.9998, 0.3333, 0.0589], ["N", 0.0, 0.5, 0.0725], ["N", 0.1667, 0.8333, 0.0725], ["N", 0.0, 0.0, 0.0725], ["N", 0.1667, 0.3333, 0.0725], ["N", 0.3333, 0.6667, 0.0725], ["N", 0.3333, 0.1667, 0.0725], ["N", 0.5, 0.5, 0.0725], ["N", 0.6667, 0.8333, 0.0725], ["N", 0.5, 0.0, 0.0725], ["N", 0.6667, 0.3333, 0.0725], ["N", 0.8333, 0.6667, 0.0725], ["N", 0.8333, 0.1667, 0.0725], ["Ga", 0.0, 0.5, 0.1163], ["Ga", 0.1667, 0.8333, 0.1163], ["Ga", 0.0, 0.0, 0.1163], ["Ga", 0.1667, 0.3333, 0.1163], ["Ga", 0.3333, 0.6667, 0.1163], ["Ga", 0.3333, 0.1667, 0.1163], ["Ga", 0.5, 0.5, 0.1163], ["Ga", 0.6667, 0.8333, 0.1163], ["Ga", 0.5, 0.0, 0.1163], ["Ga", 0.6667, 0.3333, 0.1163], ["Ga", 0.8333, 0.6667, 0.1163], ["Ga", 0.8333, 0.1667, 0.1163], ["N", 0.1667, 0.6667, 0.1307], ["N", 0.3333, 1.0, 0.1307], ["N", 0.1667, 0.1667, 0.1307], ["N", 0.3333, 0.5, 0.1307], ["N", 0.5, 0.8333, 0.1307], ["N", 0.5, 0.3333, 0.1307], ["N", 0.6667, 0.6667, 0.1307], ["N", 0.8333, 1.0, 0.1307], ["N", 0.6667, 0.1667, 0.1307], ["N", 0.8333, 0.5, 0.1307], ["N", 0.0, 0.8333, 0.1307], ["N", 1.0, 0.3333, 0.1307], ["Ga", 0.1667, 0.6667, 0.1745], ["Ga", 0.3333, 1.0, 0.1745], ["Ga", 0.1667, 0.1667, 0.1745], ["Ga", 0.3333, 0.5, 0.1745], ["Ga", 0.5, 0.8333, 0.1745], ["Ga", 0.5, 0.3333, 0.1745], ["Ga", 0.6667, 0.6667, 0.1745], ["Ga", 0.8333, 1.0, 0.1745], ["Ga", 0.6667, 0.1667, 0.1745], ["Ga", 0.8333, 0.5, 0.1745], ["Ga", 0.0, 0.8333, 0.1745], ["Ga", 1.0, 0.3333, 0.1745], ["N", 0.0, 0.5, 0.1888], ["N", 0.1667, 0.8333, 0.1888], ["N", 0.0, 0.0, 0.1888], ["N", 0.1667, 0.3333, 0.1888], ["N", 0.3333, 0.6667, 0.1888], ["N", 0.3333, 0.1667, 0.1888], ["N", 0.5, 0.5, 0.1888], ["N", 0.6667, 0.8333, 0.1888], ["N", 0.5, 0.0, 0.1888], ["N", 0.6667, 0.3333, 0.1888], ["N", 0.8333, 0.6667, 0.1888], ["N", 0.8333, 0.1667, 0.1888], ["Ga", 0.0, 0.5, 0.2327], ["Ga", 0.1667, 0.8333, 0.2327], ["Ga", 0.0, 0.0, 0.2327], ["Ga", 0.1667, 0.3333, 0.2327], ["Ga", 0.3333, 0.6667, 0.2327], ["Ga", 0.3333, 0.1667, 0.2327], ["Ga", 0.5, 0.5, 0.2327], ["Ga", 0.6667, 0.8333, 0.2327], ["Ga", 0.5, 0.0, 0.2327], ["Ga", 0.6667, 0.3333, 0.2327], ["Ga", 0.8333, 0.6667, 0.2327], ["Ga", 0.8333, 0.1667, 0.2327], ["N", 0.1667, 0.6667, 0.247], ["N", 0.3333, 1.0, 0.247], ["N", 0.1667, 0.1667, 0.247], ["N", 0.3333, 0.5, 0.247], ["N", 0.5, 0.8333, 0.247], ["N", 0.5, 0.3333, 0.247], ["N", 0.6667, 0.6667, 0.247], ["N", 0.8333, 1.0, 0.247], ["N", 0.6667, 0.1667, 0.247], ["N", 0.8333, 0.5, 0.247], ["N", 0.0, 0.8333, 0.247], ["N", 1.0, 0.3333, 0.247], ["H", 0.3333, 1.0, 0.2698], ["H", 0.1667, 0.1667, 0.2698], ["H", 0.3333, 0.5, 0.2698], ["H", 0.5, 0.8333, 0.2698], ["H", 0.6667, 0.6667, 0.2698], ["H", 0.6667, 0.1667, 0.2698], ["H", 0.8333, 0.5, 0.2698], ["H", 0.0, 0.8333, 0.2698], ["H", 1.0, 0.3333, 0.2698], ["O", 0.0034, 0.3958, 0.8991], ["Be", 0.9868, 0.8306, 0.7296], ["O", 0.1203, 0.1576, 0.7591], ["Be", 0.3806, 0.0314, 0.7801], ["O", 0.4362, 0.232, 0.7288], ["Be", 0.8956, 0.6622, 0.8942], ["O", 0.5286, 0.6802, 0.7092], ["Be", 0.9919, 0.6313, 0.8203], ["O", 0.8014, 0.3146, 0.8613], ["Hf", 0.3838, 0.0298, 0.925], ["O", 0.8302, 0.8105, 0.7168], ["Be", 0.7678, 0.7289, 0.7835], ["Be", 0.7189, 0.4335, 0.8291], ["O", 0.1737, 0.5429, 0.7161], ["Be", 0.2537, 0.1679, 0.8154], ["Be", 0.3169, 0.3968, 0.9455], ["Be", 0.6187, 0.5397, 0.8688], ["O", 0.1984, 0.0217, 0.905], ["O", 0.2239, 0.8457, 0.9556], ["Be", 0.5147, 0.7567, 0.9465], ["O", 0.2322, 0.4358, 0.8535], ["O", 0.1796, 0.3415, 0.9643], ["Hf", 0.5083, 0.8409, 0.6954], ["O", 0.775, 0.6173, 0.6692], ["Be", 0.4976, 0.0217, 0.8618], ["Be", 0.1289, 0.7937, 0.7794], ["O", 0.0406, 0.8766, 0.7662], ["Be", 0.3207, 0.4574, 0.8231], ["Be", 0.6489, 0.57, 0.7547], ["O", 0.166, 0.6268, 0.874], ["O", 0.8488, 0.8217, 0.8105], ["O", 0.6406, 0.7116, 0.7639], ["Be", 0.3396, 0.8, 0.753], ["O", 0.6166, 0.3262, 0.6711], ["O", 0.5476, 0.1027, 0.8921], ["Hf", 0.9944, 0.2448, 0.7592], ["O", 0.4641, 0.258, 0.9096], ["O", 0.8622, 0.1781, 0.6691], ["O", 0.7009, 0.6943, 0.8581], ["O", 0.0854, 0.7981, 0.8161], ["Be", 0.0127, 0.8814, 0.8012], ["O", 0.6064, 0.3965, 0.8548], ["Be", 0.4787, 0.7375, 0.8302], ["O", 0.7976, 0.6178, 0.7703], ["O", 0.9632, 0.7855, 0.87], ["O", 0.6737, 0.8863, 0.6657], ["O", 0.6916, 0.3243, 0.7512], ["Hf", 0.335, 0.3054, 0.7636], ["Be", 0.9062, 0.1067, 0.8799], ["Be", 0.3098, 0.7864, 0.8739], ["O", 0.2883, 0.3214, 0.807], ["Hf", 0.0257, 0.3563, 0.6929], ["Hf", 0.6642, 0.3206, 0.8915], ["O", 0.9768, 0.2011, 0.8515], ["Be", 0.7025, 0.195, 0.9492], ["O", 0.7937, 0.5981, 0.9597], ["Hf", 0.1581, 0.9397, 0.8569], ["O", 0.3433, 0.8406, 0.9095], ["Be", 0.1043, 0.5345, 0.7866], ["O", 0.4897, 0.4755, 0.674], ["O", 0.8432, 0.5832, 0.8308], ["O", 0.3177, 0.1261, 0.7868], ["Hf", 0.4598, 0.16, 0.6904], ["O", 0.2933, 0.122, 0.6686], ["O", 0.0105, 0.9945, 0.9543], ["O", 0.1482, 0.434, 0.7723], ["O", 0.7134, 0.3164, 0.8089], ["Be", 0.1547, 0.0371, 0.9391], ["O", 0.606, 0.0674, 0.8366], ["O", 0.4641, 0.4919, 0.8782], ["O", 0.5037, 0.0168, 0.6721], ["O", 0.2937, 0.1187, 0.9572], ["O", 0.967, 0.6797, 0.7158], ["Be", 0.6445, 0.2367, 0.7801], ["O", 0.4263, 0.7469, 0.862], ["O", 0.9444, 0.1223, 0.9132], ["O", 0.1177, 0.9707, 0.7171], ["Be", 0.818, 0.6691, 0.7018], ["O", 0.3709, 0.6833, 0.7599], ["Hf", 0.1659, 0.6974, 0.6939], ["O", 0.5557, 0.8491, 0.8048], ["Hf", 0.8496, 0.0014, 0.693], ["O", 0.8322, 0.1831, 0.9598], ["Be", 0.0852, 0.5728, 0.9054], ["O", 0.4296, 0.601, 0.8122], ["Be", 0.8341, 0.7136, 0.8417], ["Be", 0.7117, 0.2236, 0.8345], ["Be", 0.2688, 0.5353, 0.7438], ["Be", 0.7654, 0.8209, 0.8793], ["O", 0.3322, 0.7137, 0.6676], ["Be", 0.6668, 0.7794, 0.7304], ["Be", 0.58, 0.3587, 0.741], ["O", 0.8106, 0.9631, 0.865], ["Hf", 0.0233, 0.3218, 0.9368], ["Be", 0.4357, 0.5199, 0.7035], ["O", 0.3346, 0.4396, 0.731], ["O", 0.9752, 0.4635, 0.9605], ["Hf", 0.8722, 0.5137, 0.7462], ["O", 0.3406, 0.8365, 0.7184], ["O", 0.0447, 0.521, 0.8187], ["O", 0.3912, 0.7483, 0.9628], ["O", 0.9981, 0.9873, 0.6678], ["Be", 0.8739, 0.5049, 0.9416], ["O", 0.9292, 0.3635, 0.7354], ["O", 0.2512, 0.3603, 0.9132], ["Be", 0.1215, 0.0239, 0.7493], ["O", 0.8652, 0.1309, 0.7914], ["Hf", 0.0354, 0.4099, 0.8549], ["O", 0.7395, 0.3371, 0.934], ["O", 0.9638, 0.6018, 0.914], ["O", 0.7218, 0.5507, 0.8999], ["O", 0.1476, 0.8446, 0.6685], ["O", 0.5374, 0.429, 0.7671], ["Be", 0.4917, 0.7065, 0.7831], ["Be", 0.9052, 0.9765, 0.928], ["O", 0.0767, 0.0272, 0.8207], ["O", 0.5385, 0.078, 0.7812], ["Hf", 0.3432, 0.2907, 0.8838], ["Hf", 0.6628, 0.6388, 0.9331], ["O", 0.2849, 0.1518, 0.8504], ["O", 0.6823, 0.5163, 0.7193], ["O", 0.6541, 0.7912, 0.9621], ["O", 0.9755, 0.171, 0.7171], ["Hf", 0.3371, 0.5802, 0.8901], ["O", 0.507, 0.6793, 0.9177], ["O", 0.4722, 0.4804, 0.9576], ["O", 0.5447, 0.0801, 0.9579], ["O", 0.806, 0.8281, 0.9136], ["Hf", 0.8915, 0.0267, 0.8238], ["Be", 0.1321, 0.9797, 0.682], ["Be", 0.6358, 0.483, 0.6826], ["O", 0.6818, 0.9335, 0.7226], ["Be", 0.566, 0.9918, 0.8052], ["O", 0.2871, 0.8747, 0.7735], ["O", 0.208, 0.5809, 0.9265], ["O", 0.0544, 0.6269, 0.77], ["Be", 0.2765, 0.7429, 0.9393], ["O", 0.1688, 0.3529, 0.6689], ["O", 0.0162, 0.5143, 0.6693], ["O", 0.3289, 0.9237, 0.8573]]}, "definitions": "The barrier for holes is the channel's valence edge less the insulator's, and that for electrons is the insulator's conduction edge less the channel's. By our own rule, the glass's valence edge passes over one filled level for every 20 anions, which in oxides usually puts it 0.2 to 0.7 eV under the highest, and with nitrogen can put it further. Its conduction edge passes over up to as many empty levels that are spread over fewer than ten atoms.", "run_times": ["r²SCAN and HSE06 on the channel's crystal (4 atoms): 11 s on 16 vCPUs (Intel Xeon).", "melt, quench and vibrations of the glass with PET-MAD, 6 runs (124 atoms): 1,548 to 3,564 s each on 4 vCPUs (AMD EPYC, Intel Xeon).", "r²SCAN relaxation of the glass in the DFT code, 6 runs (124 atoms): 141 to 421 s each on 16 vCPUs (AMD EPYC, Intel Xeon).", "levels of the glass in the DFT code, once with HSE06 and twice with dielectric-dependent PBE0, 6 runs (124 atoms): 295 to 444 s each on 16 vCPUs (AMD EPYC).", "melt and quench of the insulator on the channel with PET-MAD, 10 runs (308 atoms): 1,004 to 3,912 s each on 16 vCPUs (AMD EPYC, Intel Xeon).", "r²SCAN relaxation of the stack in the DFT code, 10 runs (398 atoms): 371 to 1,036 s each on 16 vCPUs (AMD EPYC, Intel Xeon)."]}